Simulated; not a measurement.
{"formula": "NaNdTiO4", "space_group": "P4/nmm", "property": "point defect", "of": {"defect": "Mg on Nd's site"}, "method": {"name": "HSE06 supercell at one k-point, with the atoms held where r²SCAN left them after a search in PBEsol, and corrected for its size", "program": "VASP 6.6.1, with our DFT code for the band gap and the permittivities, and pydefect 0.10.1 for the correction", "known_error": "Only two deep acceptors' levels were checked, which were 0.06 and 0.13 eV deeper than measured; it binds localised holes less deeply than our study in r²SCAN, by up to 2 eV in the widest gaps."}, "notes": ["Charges from +1 to −1 were calculated, in a supercell of 112 atoms whose images lie 10.5 Å apart. There, at one mean-value k-point, away from Γ, VASP relaxed twelve defect structures with PBEsol, and then, with r²SCAN, the best at each charge that the defect held. A relaxation stops, often at its first step in the second functional, once it is predicted to gain under 4 meV more in the first or 8 meV in the second, and that gain is counted. One that runs out of steps may have up to 50 meV left. The size correction (after Kumagai and Oba) uses a static permittivity of 11 to 29 by axis.", "Only the nearest neighbours are listed, so longer bonds may be left out.", "In such a compound of Ti, HSE06's gap may be too wide as well as too narrow, and the levels' depths err with it.", "The remaining notes are on the crystal's structure and ground state.", "Nd is calculated as trivalent, with its 4f electrons held in the core, so their moment and levels are left out. Its PAW file is pslibrary's, regenerated with an added f projector that was set by agreement with VASP.", "The gap in r²SCAN is usually too narrow, but the 4f levels that are left out, above all Pr's and Tb's, can really lie inside a wide gap, and make the real one narrower still."], "caution": "Some of these results are doubtful; see the notes after them.", "values": {"host_band_gap_eV": 4.28, "stable_charges": [0, -1], "further_charges_may_be_stable": true, "transition_levels": [{"charges": "0/-1", "above_valence_band_eV": 1.15, "below_conduction_band_eV": 3.13}]}, "structure": {"origin_choice": 2, "cell": {"a": 3.722, "c": 13.024}, "sites": [["Na", "2c", 0.25, 0.25, 0.0825], ["Nd", "2c", 0.25, 0.25, 0.3912], ["Ti", "2c", 0.25, 0.25, 0.773], ["O", "2c", 0.25, 0.25, 0.5704], ["O", "2c", 0.25, 0.25, 0.9071], ["O", "4f", 0.75, 0.25, 0.2645]], "relaxed_in": "r²SCAN", "starting_structure": "a calculated one from the Materials Project"}, "ground_state": {"method": "r²SCAN", "program": "our DFT code", "energy_above_hull_meV_per_atom": 0, "magnetic_order_without_4f_moments": "none"}, "notes_on_the_results": {"notes": ["The perfect crystal gains by a distortion that a defect or a carrier set off in another calculation, so it is probably unstable at 0 K, and these numbers are for the undistorted form.", "VASP then ran HSE06 on three of the defect's structures and on the perfect cell, with the atoms held. Those are the states that were stable in r²SCAN or might become so, and the hybrid hasn't tested any other charge. The valence-band top is the perfect cell's highest level, moved by r²SCAN's step from its k-point to the true top, and the gap of 4.3 eV is HSE06's by our DFT code. The 4f electrons of Nd are held in the core, so any band edge, level or trapping that they would bring is left out.", "As the Fermi level rises through the gap, the defect's charge goes from 0 to −1. (0/−1) lies 1.15 eV above the valence-band top and 3.13 eV below the conduction-band bottom. No positive state was found to be stable in the gap (but no starting structure put a second hole into the first one's distortion).", "Counting from the valence-band top, the study from r²SCAN's energies, in the same gap, has (0/−1) at 1.30 eV. That study's energy at a charge of 0 isn't plain r²SCAN's, whose self-interaction tends to spread a carrier. The trapped hole's energy is taken from its orbital, as calculated in the same structure without that carrier.", "At a charge of −1, it has 6 O at 2.09 to 2.31 Å, where Nd had 9 O at 2.33 to 2.68 Å (of which 3 O are now 3.01 to 3.39 Å away), and lies 0.5 Å off the site. At a charge of 0, with one unpaired electron and 91% of the atoms' spin on two O, it has 5 O at 2.05 to 2.13 Å, where Nd had 9 O at 2.33 to 2.68 Å (of which 4 O are now 2.93 to 3.07 Å away), and lies 0.4 Å off the site, and one O atom has moved 0.8 Å towards the defect's site.", "With self-interaction taken out, the study in r²SCAN traps a hole 1.30 eV from the valence-band top, at a charge of 0. Methods can differ by half an eV or more on such a carrier, even on one structure.", "At a charge of +1, r²SCAN's own state would be stable. It is left out, since this method can't put a further hole's energy on the same footing as the trapped first one's, so the defect may well turn positive."]}, "run_times": {"this_property": ["Our DFT code, r²SCAN single point (14 atoms, 50 k-points): 7 s on 4 vCPUs (AMD EPYC).", "Our DFT code, HSE06 single point with band energies (14 atoms, 36 k-points, bands at 1 k-point): 48 s on 16 vCPUs (AMD EPYC).", "Our DFT code, r²SCAN single point with band energies (14 atoms, 128 k-points, bands at 4 k-points): 8 s on 4 vCPUs (AMD EPYC).", "Our DFT code, r²SCAN DFPT Γ-point phonons, permittivity and Born charges with their ground state (14 atoms, 50 k-points, 144-point k-mesh for the field's response in a reduced basis, 288-point k-mesh for the sum of the electric susceptibility): 3.0 min on 16 vCPUs (AMD EPYC).", "pydefect, finite-size charge corrections, 25 runs: 2 to 7 s each on 4 vCPUs, summing to 85 s.", "Its runs, timed or not, include those on the perfect crystal, and the semilocal search for the defect's structures."]}}